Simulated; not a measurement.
{"formula": "Ta2Ir2AlSb", "space_group": "I-42d", "property": "effective masses", "method": {"name": "r²SCAN without spin–orbit coupling or phonons, as the bare bands' conductivity masses, averaged over each edge's carriers at 300 K", "program": "The DFT code and BoltzTraP2 26.3.1", "known_error": "In our tests against HSE06 with spin–orbit coupling, r²SCAN's mean masses were 8% off for the electrons of 12 semiconductors and 13% off for the holes of nine, which were mostly too light."}, "notes": ["A carrier's mass is the harmonic mean over directions.", "The distance to the next band is the least at one k-point, among the states within 0.1 eV of the edge.", "Spin–orbit coupling on its heavy atoms can change the masses markedly.", "Spin–orbit coupling splits a degenerate valence top, and can make the holes' density-of-states mass lighter.", "The remaining notes are on the crystal's structure and ground state.", "In an intermetallic compound, boride, carbide or silicide of a transition metal, the gap in r²SCAN can be too wide as well as too narrow."], "values": {"electron_mass_mₑ": 0.32, "electron_masses_by_direction_mₑ": {"in the ab plane": 0.28, "along c": 0.45}, "electron_density_of_states_mass_mₑ": 0.46, "effective_density_of_conduction_states_at_300_K_per_cm3": 7.8e+18, "conduction_bottom_at": "Γ", "distance_to_the_next_conduction_band_eV": 0.0, "hole_mass_mₑ": 0.67, "hole_masses_by_direction_mₑ": {"in the ab plane": 0.52, "along c": 1.6}, "hole_density_of_states_mass_mₑ": 1.1, "effective_density_of_valence_states_at_300_K_per_cm3": 3.1e+19, "valence_top_at": "Γ", "distance_to_the_next_valence_band_eV": 0.0}, "structure": {"cell": {"a": 6.105, "c": 12.215}, "sites": [["Ta", "8c", 0, 0, 0.245], ["Ir", "8d", 0.2427, 0.25, 0.125], ["Al", "4a", 0, 0, 0], ["Sb", "4b", 0, 0, 0.5]], "relaxed_in": "r²SCAN", "starting_structure": "a calculated one from the Open Quantum Materials Database"}, "ground_state": {"method": "r²SCAN", "program": "dft", "energy_above_hull_meV_per_atom": 0, "magnetic_order": "none"}, "notes_on_the_results": {"notes": ["Two bands meet at the valence top, to within 5 meV."]}, "run_times": {"this_property": ["r²SCAN single point with band energies (12 atoms, 5×5×5 k-mesh, bands at 30 k-points): 19 s on 4 vCPUs (AMD EPYC).", "r²SCAN single point with band energies, 5 runs (12 atoms, 5×5×5 k-mesh): from 16 s (bands at 106 k-points) to 26 s (bands at 320 k-points) on 16 vCPUs (AMD EPYC), summing to 1.9 min.", "BoltzTraP2, band interpolation and Boltzmann transport (12 atoms, 7 bands, 472 irreducible k-points): 15 s on 4 vCPUs (AMD EPYC).", "Together these used 32 vCPU-minutes."]}}